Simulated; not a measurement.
{"conductor": "CoSi2 (fluorite)", "space_group": "Fm-3m (225)", "shape": "a free-standing (100) film with both faces ending in Si", "atoms_in_the_bare_cut's_repeat": "Co4Si10", "cover_on_the_upper_face": "N", "nominal_thickness_nm_at_r²SCAN's_lattice": 1.24, "series": ["The (100) films of CoSi2 (fluorite) with both faces ending in Si, with N on the upper face", "Covers on the 1.24 nm (100) film of CoSi2 (fluorite) with both faces ending in Si"], "about": "The ballistic conductance counts the channels that are open along the current, with the atoms at rest. It's the most that this perfect periodic structure could pass, with ideal contacts, and isn't a resistivity: a real line conducts far less once it's longer than a mean free path, and roughness can scatter its surface's states most.", "method": "Plane-wave PAW DFT in VASP, in r²SCAN, PBEsol and RPBE, at 450 eV, with the datasets N, Si and Co, about 13 Å of vacuum and no dipole correction. The structure is r²SCAN's, and in PBEsol and RPBE it's scaled evenly to that method's own bulk volume, without being relaxed again. The self-consistent run, which gives the work function, has a Gaussian smearing of 0.06 eV, and k-points that span 60 Å or more. In its fixed potential we took the bands and their slopes at 1228 k-points in r²SCAN, on a mesh that is 3 times as fine near the Fermi level. Our own script then continued each level linearly across its cell of that mesh, found the chemical potential at 300 K, and averaged the number of open channels over the electrons' energies. The bulk's values are calculated likewise, along the same direction. The nominal thickness is that of a layer that holds the conductor's atoms at the bulk's mean volume for an atom. The adsorption energy is over the bare film and half of a molecule of N2, at 0 K and with no zero-point energy, so a negative one binds. 1 fΩ m² is 10⁻¹⁵ Ω m², and one quantum is 77.5 µS.", "structure_found_by": "It's a flat cut through the crystal. It keeps r²SCAN's bulk lattice along its plane, in the shortest repeat. PBEsol relaxed all its atoms, both as cut and from a shaken start with no symmetry. The shaken one ended no lower, to within 6 meV, so r²SCAN then relaxed the other. Longer repeats and other packings weren't searched, so it needn't be the lowest form, and a real film might reconstruct or break up. One N atom in each repeat was then set on the upper face at 6 places in turn, and the whole film was shaken and relaxed in PBEsol. Those ended up to 0.98 eV apart, and r²SCAN relaxed the lowest, in any symmetry that it nearly had and that cost it no energy. Other coverages, other orders and starts beneath the face weren't tried. The cover has one atom in each repeat of the bare film, or 7.1 per nm². It's perfectly ordered, so it changes the bands but scatters nothing. Its atoms lie 3.8 Å apart, in rows that are 3.8 Å apart and run at 0° to [011] and 45° to [001]. r²SCAN's relaxation has 0.1 eV of smearing, and k-points that span 40 Å or more. With those it also tried a start with parallel moments and one with mixed signs. No moment of 0.1 μB stayed that lowers the cell by 3 meV, so the final runs start with no spin.", "tests": "Our sums gave free electrons' exact conductance within 1% in one, two and three dimensions, but they can miscount at a node or a small gap, usually upwards, unless the mesh there is very fine. Several metals' bulk conductances are within about 1% of those that a second code, our DFT code, gave by another method, and CoSi's and CuAl2's within 3%. A finer mesh moved most tested bulks' by at most about 1%. In seven films, of Cu, Ru, Mo, NiAl, MoP, CoSi and NbAs, a cutoff of 600 eV, 5 Å more vacuum, denser k-points or a finer mesh for the bands moved r²SCAN's conductance by at most 1.1%, its excess energy by 0.4% and its work function by 0.03 eV (0.7%). ", "lab_check": "The conductance hasn't been checked against measurements. The work functions missed our check, on 24 clean faces of ten elements, in films of 1.5 nm or more, against Derry, Kern and Worth's recommended values (as arXiv:1902.07811 quotes them). On average r²SCAN's were 0.28 eV (5.9%) off, PBEsol's 0.20 eV (4.2%) and RPBE's 0.41 eV (8.7%), mostly too low, where our mark was 5%. Their changes between faces were 38 to 43% off, against a mark of 35%, though about 89% had the right sign.", "results": {"r²SCAN": {"ballistic_conductance_along": {"[011]": {"in_quanta_of_2e2_over_h_per_nm_of_width": 9.14, "per_area_of_the_cross_section_per_fOhm_m2": 0.571, "the_bulk's_per_fOhm_m2": 0.799, "over_the_bulk's": 0.715, "over_the_bare_film's": 0.696, "quanta_with_the_chemical_potential_shifted_by_eV": {"-0.2": 9.58, "-0.1": 9.36, "+0.1": 8.83, "+0.2": 8.83}, "conductivity_over_the_bulk's_if_all_states_had_one_lifetime": 0.634}, "[001]": {"in_quanta_of_2e2_over_h_per_nm_of_width": 9.75, "per_area_of_the_cross_section_per_fOhm_m2": 0.61, "the_bulk's_per_fOhm_m2": 0.793, "over_the_bulk's": 0.769, "over_the_bare_film's": 0.663, "quanta_with_the_chemical_potential_shifted_by_eV": {"-0.2": 10.1, "-0.1": 9.89, "+0.1": 9.42, "+0.2": 9.35}, "conductivity_over_the_bulk's_if_all_states_had_one_lifetime": 0.634}}, "density_of_states_at_the_chemical_potential_per_eV_and_atom_of_the_conductor": 0.251, "the_bulk's_density_of_states": 0.32, "mean_of_the_two_faces'_work_functions_eV": 4.9, "adsorption_energy_eV_per_atom": -1.01}, "PBEsol": {"lengths_scaled_by": 0.9999, "ballistic_conductance_along": {"[011]": {"in_quanta_of_2e2_over_h_per_nm_of_width": 9.07, "per_area_of_the_cross_section_per_fOhm_m2": 0.567, "the_bulk's_per_fOhm_m2": 0.804, "over_the_bulk's": 0.705, "over_the_bare_film's": 0.677, "quanta_with_the_chemical_potential_shifted_by_eV": {"-0.2": 9.95, "-0.1": 9.33, "+0.1": 9.0, "+0.2": 8.71}, "conductivity_over_the_bulk's_if_all_states_had_one_lifetime": 0.603}, "[001]": {"in_quanta_of_2e2_over_h_per_nm_of_width": 9.76, "per_area_of_the_cross_section_per_fOhm_m2": 0.61, "the_bulk's_per_fOhm_m2": 0.806, "over_the_bulk's": 0.757, "over_the_bare_film's": 0.655, "quanta_with_the_chemical_potential_shifted_by_eV": {"-0.2": 10.5, "-0.1": 9.92, "+0.1": 9.6, "+0.2": 9.22}, "conductivity_over_the_bulk's_if_all_states_had_one_lifetime": 0.612}}, "density_of_states_at_the_chemical_potential_per_eV_and_atom_of_the_conductor": 0.273, "the_bulk's_density_of_states": 0.337, "mean_of_the_two_faces'_work_functions_eV": 4.92, "adsorption_energy_eV_per_atom": -1.03}, "RPBE": {"lengths_scaled_by": 1.0134, "ballistic_conductance_along": {"[011]": {"in_quanta_of_2e2_over_h_per_nm_of_width": 8.76, "per_area_of_the_cross_section_per_fOhm_m2": 0.541, "the_bulk's_per_fOhm_m2": 0.783, "over_the_bulk's": 0.69, "over_the_bare_film's": 0.645, "quanta_with_the_chemical_potential_shifted_by_eV": {"-0.2": 10.1, "-0.1": 9.42, "+0.1": 9.01, "+0.2": 8.19}, "conductivity_over_the_bulk's_if_all_states_had_one_lifetime": 0.591}, "[001]": {"in_quanta_of_2e2_over_h_per_nm_of_width": 9.37, "per_area_of_the_cross_section_per_fOhm_m2": 0.578, "the_bulk's_per_fOhm_m2": 0.787, "over_the_bulk's": 0.734, "over_the_bare_film's": 0.626, "quanta_with_the_chemical_potential_shifted_by_eV": {"-0.2": 10.7, "-0.1": 9.99, "+0.1": 9.63, "+0.2": 8.61}, "conductivity_over_the_bulk's_if_all_states_had_one_lifetime": 0.6}}, "density_of_states_at_the_chemical_potential_per_eV_and_atom_of_the_conductor": 0.284, "the_bulk's_density_of_states": 0.354, "mean_of_the_two_faces'_work_functions_eV": 4.84, "adsorption_energy_eV_per_atom": -0.53}}, "agreement_on_the_conductance_per_area": {"[011]": {"range_across_methods_as_percent_of_their_mean": 5, "it_is": "below the bulk's in every method"}, "[001]": {"range_across_methods_as_percent_of_their_mean": 5, "it_is": "below the bulk's in every method"}}, "inside_the_film": {"about": "In r²SCAN. The shares of the conductance along [011] weigh each state by its projections on the atoms' spheres, which favour d orbitals.", "layers": 9, "spacings_of_the_top_layers_in_the_bulk_and_here_A": [[1.328, 1.138], [1.328, 1.435], [1.328, 1.299]], "the_cover": {"atoms_per_nm2": 7.1, "height_over_the_conductor's_highest_atom_A": 0.85, "bonds_within_1.25_times_its_shortest_A": {"Si": [1.77, 1.77]}, "percent_of_the_conductance": 1.2}, "percent_of_the_conductance_by_layer_from_the_top": [["Si2", 2.7], ["Co", 8.9], ["Si2", 3.3], ["Co", 14.5], ["Si2", 4.8], ["Co", 18.1], ["Si2", 5.2], ["Co", 27.3], ["Si2", 14.0]]}, "structure_in_r²SCAN": {"repeat_A": [[3.757, 0.0, 0.0], [0.0, 3.757, 0.0]], "currents'_directions": {"[011]": [1.0, 0.0, 0.0], "[001]": [0.707, 0.707, 0.0]}, "atoms_A": [["Si", 3.675, 1.858, 7.558], ["Si", 1.798, -0.022, 7.558], ["Co", 1.796, 1.856, 8.86], ["Si", 1.795, -0.022, 10.188], ["Si", 3.675, 1.856, 10.188], ["Co", 3.674, -0.022, 11.509], ["Si", 3.672, 1.853, 12.848], ["Si", 1.793, -0.025, 12.848], ["Co", 1.793, 1.854, 14.187], ["Si", 1.787, -0.025, 15.486], ["Si", 3.671, 1.847, 15.486], ["Co", 3.655, -0.041, 16.921], ["Si", 3.792, 1.872, 18.059], ["Si", 1.811, 0.096, 18.059], ["N", 1.562, 1.623, 18.908]]}, "run_times": ["r²SCAN relaxation of a bulk crystal, in VASP, 4 runs (2 to 3 atoms): 14 to 49 s each on 16 vCPUs (AMD EPYC, Intel Xeon).", "r²SCAN bands of a bulk crystal, in VASP (3 atoms): 301 s on 32 vCPUs (AMD EPYC).", "PBEsol relaxation of a bulk crystal, in VASP, 4 runs (2 to 3 atoms): 5 to 26 s each on 16 vCPUs (AMD EPYC, Intel Xeon).", "PBEsol bands of a bulk crystal, in VASP (3 atoms): 138 s on 32 vCPUs (AMD EPYC).", "RPBE relaxation of a bulk crystal, in VASP, 4 runs (2 to 3 atoms): 9 to 20 s each on 16 vCPUs (AMD EPYC, Intel Xeon).", "RPBE bands of a bulk crystal, in VASP (3 atoms): 169 s on 32 vCPUs (AMD EPYC).", "PBEsol relaxation of a film, in VASP, 9 runs (14 to 15 atoms): 111 to 1,555 s each on 16 vCPUs (AMD EPYC, Intel Xeon).", "r²SCAN relaxation of a film, in VASP, 2 runs (14 to 15 atoms): 387 to 1,119 s each on 16 vCPUs (AMD EPYC).", "r²SCAN single point of a film, in VASP, 5 runs (14 to 15 atoms): 196 to 1,491 s each on 16 vCPUs (AMD EPYC, Intel Xeon).", "r²SCAN bands of a film, in VASP, 2 runs (14 to 15 atoms): 3,536 to 6,026 s each on 16 vCPUs (AMD EPYC, Intel Xeon).", "r²SCAN single point of a bulk crystal, in VASP, 2 runs (2 to 3 atoms): 27 to 85 s each on 16 vCPUs (AMD EPYC).", "PBEsol bands of a film, in VASP, 2 runs (14 to 15 atoms): 1,245 to 2,197 s each on 16 vCPUs (AMD EPYC, Intel Xeon).", "PBEsol single point of a bulk crystal, in VASP, 2 runs (2 to 3 atoms): 9 to 26 s each on 16 vCPUs (AMD EPYC, Intel Xeon).", "RPBE bands of a film, in VASP, 2 runs (14 to 15 atoms): 1,308 to 3,110 s each on 16 vCPUs (AMD EPYC, Intel Xeon).", "RPBE single point of a bulk crystal, in VASP, 2 runs (2 to 3 atoms): 9 to 27 s each on 16 vCPUs (AMD EPYC).", "PBEsol relaxation of a film, in VASP, which ended unfinished (15 atoms): 2,003 s on 16 vCPUs (AMD EPYC).", "r²SCAN relaxation of a molecule, in VASP, 2 runs (2 atoms): 21 to 35 s each on 16 vCPUs (AMD EPYC).", "r²SCAN single point of a molecule, in VASP (2 atoms): 20 s on 16 vCPUs (AMD EPYC).", "PBEsol single point of a film, in VASP (14 atoms): 170 s on 16 vCPUs (AMD EPYC).", "PBEsol relaxation of a molecule, in VASP, 2 runs (2 atoms): 8 to 25 s each on 16 vCPUs (AMD EPYC, Intel Xeon).", "PBEsol single point of a molecule, in VASP (2 atoms): 11 s on 16 vCPUs (AMD EPYC).", "RPBE single point of a film, in VASP (14 atoms): 103 s on 16 vCPUs (Intel Xeon).", "RPBE relaxation of a molecule, in VASP, 2 runs (2 atoms): 7 to 18 s each on 16 vCPUs (AMD EPYC, Intel Xeon).", "RPBE single point of a molecule, in VASP (2 atoms): 19 s on 16 vCPUs (AMD EPYC)."]}